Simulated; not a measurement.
{"formula": "Ba2Hg3Sn", "space_group": "Cm", "property": "relaxed structure and formation energy", "method": {"name": "r²SCAN", "program": "our DFT code", "known_error": "On alloys and other crystals with few anions or none in our tests, it missed measured formation enthalpies by 0.05 eV per atom and volumes by 1.5% on average. Its competing phases and elements may have used any of our builds. Put on one zero, their energies agreed within 0.13 meV per atom in nine of ten, but about one magnetic run in fifty ended in another state."}, "notes": ["A learned potential took the relaxation's first steps, and DFT finished it. No distortion of lower symmetry was looked for, except any that an order of spins or orbitals brings, so the crystal may be unstable against one.", "The values with spin–orbit coupling rest on a further run, with no atom moved. All the others leave it out. In our tests on six compounds, our DFT code and VASP differed by 0.01 eV per atom on average in the coupling's effect on the formation energy.", "The hull is built from a list of measured and predicted phases of these elements, in the same method. Most of those were relaxed by a learned potential and then loosely by DFT, which in a few left the potential's cell as it was.", "The states at the Fermi level are averaged over about 0.1 eV.", "A label such as Ba1 counts that element's sites, in the structure's order.", "Our list of phases has no other structure of this formula, so none was compared.", "r²SCAN puts grey tin, the reference for Sn, about 0.1 eV per atom too far below white tin, the metal (against the real difference in Mehl et al., arXiv:2010.07168). So a metal's formation energy can be about 0.1 eV too high for each Sn atom, as our fit to measured intermetallics also finds, with a wide scatter. That changes its energy above the hull only where elemental Sn is a competing phase."], "structure": {"cell": {"a": 12.161, "b": 5.145, "c": 8.323, "beta": 132.63}, "sites": [["Ba", "2a", 0, 0, 0], ["Ba", "2a", 0.0603, 0, 0.5721], ["Hg", "2a", 0.3571, 0, 0.5609], ["Hg", "2a", 0.6939, 0, 0.4142], ["Hg", "2a", 0.692, 0, 0.9795], ["Sn", "2a", 0.368, 0, 0.1724]], "relaxed_in": "r²SCAN", "before_relaxation": {"source": "a calculated one from the Alexandria database", "space_group": "Cm", "cell": {"a": 12.279, "b": 5.198, "c": 8.372, "beta": 132.59}, "sites": [["Ba", "2a", 0, 0, 0], ["Ba", "2a", 0.0674, 0, 0.578], ["Hg", "2a", 0.362, 0, 0.5618], ["Hg", "2a", 0.6957, 0, 0.4096], ["Hg", "2a", 0.6967, 0, 0.9884], ["Sn", "2a", 0.3714, 0, 0.1787]]}}, "values": {"formation_energy_eV_per_atom": -0.645, "energy_above_hull_meV_per_atom": 0, "cohesive_energy_eV_per_atom": 2.1, "band_gap_eV": 0.0, "states_at_fermi_level_per_eV_per_atom": 0.45, "unenhanced_sommerfeld_coefficient_mJ_per_K2_per_mol_of_atoms": 1.05, "density_g_per_cm3": 8.63, "volume_Å3_per_atom": 31.93, "magnetic_order": "none", "formation_energy_with_spin_orbit_eV_per_atom": -0.684, "band_gap_with_spin_orbit_eV": 0.0, "states_at_fermi_level_with_spin_orbit_per_eV_per_atom": 0.43, "dimensions_of_bonding": 3, "is_polar": true, "nearest_neighbours_Å": {"Hg–Hg": 2.96, "Hg–Sn": 2.99, "Ba–Hg": 3.52}, "neighbours": {"Ba1": "9 Hg at 3.56 to 3.79 Å, 3 Sn (1 at 3.66 and 2 at 3.79 Å) and 2 Ba at 4.09 and 4.30 Å", "Ba2": "9 Hg at 3.52 to 3.80 Å, 3 Sn (2 at 3.55 and 1 at 3.69 Å) and 2 Ba at 4.09 and 4.30 Å", "Hg1": "3 Hg (2 at 2.96 and 1 at 3.08 Å), 1 Sn at 3.32 Å and 6 Ba at 3.52 to 3.79 Å", "Hg2": "2 Hg at 2.96 Å, 1 Sn at 2.99 Å and 6 Ba (3 at 3.61, 1 at 3.69 and 2 at 3.73 Å) [1 more Hg at 3.60 Å]", "Hg3": "2 Sn at 3.02 Å, 1 Hg at 3.08 Å and 6 Ba at 3.56 to 3.80 Å [1 more Hg at 3.60 Å]", "Sn": "4 Hg (1 at 2.99, 2 at 3.02 and 1 at 3.32 Å) and 6 Ba at 3.55 to 3.79 Å"}, "lowest_mixture_of_other_formulas": [{"formula": "BaHg2", "space_group": "P6/mmm", "share_of_atoms": 0.5, "formation_energy_eV_per_atom": -0.583, "structure_is_from": "the Materials Project"}, {"formula": "BaHgSn", "space_group": "P6_3/mmc", "share_of_atoms": 0.5, "formation_energy_eV_per_atom": -0.7, "structure_is_from": "the Materials Project"}], "energy_above_that_mixture_meV_per_atom": -3}, "notes_on_the_results": {"notes": ["The formation energy is relative to bcc Ba, solid Hg and grey Sn.", "The relaxed crystal is itself among the listed phases, one from Alexandria.", "No lower state came from starting with parallel or opposed spins."]}, "run_times": {"relaxation_and_ground_state": ["The learned potential PET-MAD, first guess at the structure, which DFT may not use (6 atoms): 13 s on 4 vCPUs (AMD EPYC).", "Our DFT code, r²SCAN single point, 10 runs (6 atoms): from 15 s (180 k-points, light settings) to 56 s (480 k-points) on 4 vCPUs (Intel Xeon), summing to 4.8 min.", "Our DFT code, r²SCAN single point, 4 runs (12 atoms, spin-polarised, light settings): from 17 s to 25 s (both of those: 98 k-points) on 16 vCPUs (Intel Xeon), summing to 90 s.", "Our DFT code, r²SCAN relaxation (6 atoms, 180 k-points, 5 steps): 16 s on 16 vCPUs (Intel Xeon).", "Our DFT code, r²SCAN single point with band energies (6 atoms, 256 k-points, bands at 339 k-points): 28 s on 16 vCPUs (Intel Xeon).", "Our DFT code, r²SCAN single point with density of states (6 atoms, 108 k-points, 864-point k-mesh for the density of states): 21 s on 16 vCPUs (Intel Xeon).", "Our DFT code, r²SCAN+SOC single point with density of states (6 atoms, 108 k-points, 864-point k-mesh for the density of states): 43 s on 16 vCPUs (Intel Xeon).", "Together these used 73 vCPU-minutes."]}}